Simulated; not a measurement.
{"series": "Permittivity and gap: rutile TiO₂ with n times 1 Ga for Ti and 1 interstitial H, in the lowest arrangement found, stress-free", "what_changes": "the share", "about": "These values are gathered from the members' own records, and the series may have further members that aren't given here. A pair of members is compared in the methods that have both. The methods disagree on it if two put it in opposite orders, each by more than any stated margin, and it's otherwise too close to tell if one is within that margin. Signs are counted likewise. A percentage is null where the mean size is within the margin. Agreement between methods doesn't show that they're right.", "quantities": [{"quantity": "1000 over the mean static permittivity", "methods_and_checks": [{"for": ["n = 0"], "about": "DFT in VASP at 0 K, in small ordered cells, from structures that the learned potential PET-MAD proposed. Each functional has its own relaxations. A ferroelectric cell's permittivity is that of one frozen domain. So a dopant or strain that makes it more polar can lower it here, and yet raise it at room temperature, by bringing the Curie point nearer. No such permittivity has a check against measurements. Of the checks against measurements that bear on such cells, r²SCAN+rVV10 passed 1 and missed 2, as the members' records say. Undoped rutile TiO₂ is much too soft here. Its permittivity in r²SCAN+rVV10 is about 270 along a and 440 along c, against a measured 90 and 167 at room temperature, and 115 and 251 at 4 K (Samara and Peercy). So it probably turns polar too readily with strain or dopants. In PBEsol even the stress-free crystal distorts, by its vibration at (½, ½, ¼), which the real one doesn't."}, {"for": ["n = 1 in 16 formula units, Ti₁₅GaHO₃₂", "n = 1 in 8 formula units, Ti₇GaHO₁₆", "n = 2 in 8 formula units, Ti₆Ga₂H₂O₁₆"], "about": "DFT in VASP at 0 K, in small ordered cells, from structures that the learned potential PET-MAD proposed. Each functional has its own relaxations. A ferroelectric cell's permittivity is that of one frozen domain. So a dopant or strain that makes it more polar can lower it here, and yet raise it at room temperature, by bringing the Curie point nearer. No such permittivity has a check against measurements. Of the checks against measurements that bear on such cells, r²SCAN+rVV10 passed 1 and missed 3, as the members' records say. It missed the check of changes with doping and alloying. A doped cell is one arrangement in one shape of cell, either of which can decide the sign of a change. Undoped rutile TiO₂ is much too soft here. Its permittivity in r²SCAN+rVV10 is about 270 along a and 440 along c, against a measured 90 and 167 at room temperature, and 115 and 251 at 4 K (Samara and Peercy). So it probably turns polar too readily with strain or dopants. In PBEsol even the stress-free crystal distorts, by its vibration at (½, ½, ¼), which the real one doesn't."}], "members": [{"member": "n = 0", "note": "Its own record lists a doubt.", "r²SCAN+rVV10": 3.1, "PBEsol": 2.1, "LDA": 4.1}, {"member": "n = 1 in 16 formula units, Ti₁₅GaHO₃₂", "note": "By formal charges, its ions' shifts give a polarisation in µC/cm² of 2.4 in r²SCAN+rVV10, 3 in PBEsol and 2.5 in the LDA. Its own record lists a doubt.", "r²SCAN+rVV10": 5.2, "PBEsol": 2.8, "LDA": 6.3}, {"member": "n = 1 in 8 formula units, Ti₇GaHO₁₆", "note": "By formal charges, its ions' shifts give a polarisation in µC/cm² of 11.1 in r²SCAN+rVV10, 12.4 in PBEsol and 9.7 in the LDA. Its own record lists a doubt.", "r²SCAN+rVV10": 7.6, "PBEsol": 3.5, "LDA": 8.8}, {"member": "n = 2 in 8 formula units, Ti₆Ga₂H₂O₁₆", "note": "By formal charges, its ions' shifts give a polarisation in µC/cm² of 7.4 in r²SCAN+rVV10, 7.7 in PBEsol and 5.5 in the LDA.", "r²SCAN+rVV10": 16.5, "PBEsol": 14.6, "LDA": 15.5}], "agreement": {"margin": 0.4, "all methods": {"on_each_member's_sign": {"agree": 4, "disagree": 0}, "on_each_pair's_order": {"agree": 6, "disagree": 0}}, "PBEsol against r²SCAN+rVV10": {"on_each_member's_sign": {"agree": 4, "disagree": 0}, "on_each_pair's_order": {"agree": 6, "disagree": 0}, "mean_difference": -2.35, "mean_absolute_difference_as_percent_of_the_mean_size": 29.0, "mean_absolute_difference_in_changes_between_members_as_percent_of_their_mean_size": 23.0}, "LDA against r²SCAN+rVV10": {"on_each_member's_sign": {"agree": 4, "disagree": 0}, "on_each_pair's_order": {"agree": 6, "disagree": 0}, "mean_difference": 0.575, "mean_absolute_difference_as_percent_of_the_mean_size": 13.3, "mean_absolute_difference_in_changes_between_members_as_percent_of_their_mean_size": 15.7}}}, {"quantity": "the permittivity between fields of ±1 MV/cm along the most polarisable axis", "methods_and_checks": [{"for": ["n = 0"], "about": "DFT in VASP at 0 K, in small ordered cells, from structures that the learned potential PET-MAD proposed. Each functional has its own relaxations. Of the checks against measurements that bear on such cells, r²SCAN+rVV10 passed none and missed 1, as the members' records say."}, {"for": ["n = 1 in 16 formula units, Ti₁₅GaHO₃₂", "n = 1 in 8 formula units, Ti₇GaHO₁₆", "n = 2 in 8 formula units, Ti₆Ga₂H₂O₁₆"], "about": "DFT in VASP at 0 K, in small ordered cells, from structures that the learned potential PET-MAD proposed. Each functional has its own relaxations. Of the checks against measurements that bear on such cells, r²SCAN+rVV10 passed none and missed 1, as the members' records say. A doped cell is one arrangement in one shape of cell, either of which can decide the sign of a change."}], "members": [{"member": "n = 0", "note": "Its own record lists a doubt.", "r²SCAN+rVV10": 304.0, "PBEsol": 415.0, "LDA": 272.0}, {"member": "n = 1 in 16 formula units, Ti₁₅GaHO₃₂", "note": "Its own record lists a doubt.", "r²SCAN+rVV10": 221.0, "PBEsol": 292.0, "LDA": 199.0}, {"member": "n = 1 in 8 formula units, Ti₇GaHO₁₆", "note": "Its own record lists a doubt.", "r²SCAN+rVV10": 122.0, "PBEsol": 137.0, "LDA": 108.0}, {"member": "n = 2 in 8 formula units, Ti₆Ga₂H₂O₁₆", "r²SCAN+rVV10": 82.9, "PBEsol": 98.0, "LDA": 83.9}], "agreement": {"margin": 8.2, "all methods": {"on_each_member's_sign": {"agree": 4, "disagree": 0}, "on_each_pair's_order": {"agree": 6, "disagree": 0}}, "PBEsol against r²SCAN+rVV10": {"on_each_member's_sign": {"agree": 4, "disagree": 0}, "on_each_pair's_order": {"agree": 6, "disagree": 0}, "mean_difference": 53.0, "mean_absolute_difference_as_percent_of_the_mean_size": 29.1, "mean_absolute_difference_in_changes_between_members_as_percent_of_their_mean_size": 45.1}, "LDA against r²SCAN+rVV10": {"on_each_member's_sign": {"agree": 4, "disagree": 0}, "on_each_pair's_order": {"agree": 6, "disagree": 0}, "mean_difference": -16.8, "mean_absolute_difference_as_percent_of_the_mean_size": 9.5, "mean_absolute_difference_in_changes_between_members_as_percent_of_their_mean_size": 14.0}}}, {"quantity": "the gap, in eV", "methods_and_checks": [{"for": ["n = 0"], "about": "DFT in VASP at 0 K, in small ordered cells, from structures that the learned potential PET-MAD proposed. Each functional has its own relaxations, but for the hybrids and any G₀W₀, which are on the r²SCAN+rVV10 structures. Of the checks against measurements that bear on such cells, HSE06 passed 1 and missed none, as the members' records say."}, {"for": ["n = 1 in 16 formula units, Ti₁₅GaHO₃₂", "n = 1 in 8 formula units, Ti₇GaHO₁₆", "n = 2 in 8 formula units, Ti₆Ga₂H₂O₁₆"], "about": "DFT in VASP at 0 K, in small ordered cells, from structures that the learned potential PET-MAD proposed. Each functional has its own relaxations, but for the hybrids and any G₀W₀, which are on the r²SCAN+rVV10 structures. Of the checks against measurements that bear on such cells, HSE06 passed 1 and missed none, as the members' records say. A doped cell is one arrangement in one shape of cell, either of which can decide the sign of a change."}], "members": [{"member": "n = 0", "note": "Its own record lists a doubt.", "r²SCAN+rVV10": 2.21, "PBEsol": 1.87, "LDA": 1.84, "HSE06": 3.4, "dielectric-dependent hybrid": 3.0, "G₀W₀": 3.56}, {"member": "n = 1 in 16 formula units, Ti₁₅GaHO₃₂", "note": "Its own record lists a doubt.", "r²SCAN+rVV10": 2.32, "PBEsol": 1.97, "LDA": 1.94, "HSE06": 3.5, "dielectric-dependent hybrid": 3.18}, {"member": "n = 1 in 8 formula units, Ti₇GaHO₁₆", "note": "Its own record lists a doubt.", "r²SCAN+rVV10": 2.53, "PBEsol": 2.18, "LDA": 2.18, "HSE06": 3.74, "dielectric-dependent hybrid": 3.48}, {"member": "n = 2 in 8 formula units, Ti₆Ga₂H₂O₁₆", "r²SCAN+rVV10": 2.83, "PBEsol": 2.45, "LDA": 2.47, "HSE06": 4.08, "dielectric-dependent hybrid": 3.97}], "agreement": {"margin": 0.02, "all methods": {"on_each_member's_sign": {"agree": 4, "disagree": 0}, "on_each_pair's_order": {"agree": 6, "disagree": 0}}, "PBEsol against r²SCAN+rVV10": {"on_each_member's_sign": {"agree": 4, "disagree": 0}, "on_each_pair's_order": {"agree": 6, "disagree": 0}, "mean_difference": -0.355, "mean_absolute_difference_as_percent_of_the_mean_size": 14.4, "mean_absolute_difference_in_changes_between_members_as_percent_of_their_mean_size": 5.8}, "LDA against r²SCAN+rVV10": {"on_each_member's_sign": {"agree": 4, "disagree": 0}, "on_each_pair's_order": {"agree": 6, "disagree": 0}, "mean_difference": -0.365, "mean_absolute_difference_as_percent_of_the_mean_size": 14.8, "mean_absolute_difference_in_changes_between_members_as_percent_of_their_mean_size": 4.8}, "HSE06 against r²SCAN+rVV10": {"on_each_member's_sign": {"agree": 4, "disagree": 0}, "on_each_pair's_order": {"agree": 6, "disagree": 0}, "mean_difference": 1.21, "mean_absolute_difference_as_percent_of_the_mean_size": 48.8, "mean_absolute_difference_in_changes_between_members_as_percent_of_their_mean_size": 11.1}, "dielectric-dependent hybrid against r²SCAN+rVV10": {"on_each_member's_sign": {"agree": 4, "disagree": 0}, "on_each_pair's_order": {"agree": 6, "disagree": 0}, "mean_difference": 0.935, "mean_absolute_difference_as_percent_of_the_mean_size": 37.8, "mean_absolute_difference_in_changes_between_members_as_percent_of_their_mean_size": 55.1}}}]}